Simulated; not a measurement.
{"formula": "Sc2HfAs2", "space_group": "P4/mbm", "property": "electric field gradients and quadrupole couplings", "method": {"name": "r²SCAN", "program": "dft", "known_error": "In our tests on 74 crystals, none a known magnet or with a U, 83 quadrupole couplings lay typically 10% from the measured ones, but small ones can be far off, and in four salts with nearly degenerate d orbitals Fe's Mössbauer splittings were mostly 1.6 to 3 times too large."}, "notes": ["The gradients are for atoms at rest. Vzz is the tensor's principal value of largest size. A coupling is the size of eQVzz/h, for the isotope's tabulated quadrupole moment Q (Stone, IAEA, INDC(NDS)-0833, 2021).", "Spin–orbit coupling is left out, which can move the gradients at and beside Hf. In our tests it moved some heavy elements' by next to nothing, and Bi's in Bi₂Se₃ by over half.", "The gradients are those of the magnetic state, whose order, uneven filling of the orbitals or slight distortion can give a site a gradient or an asymmetry that the structure's symmetry forbids. Where it makes a site's atoms differ, the largest is given. An NQR line leaves out the hyperfine field of that order, which would split it."], "caution": "Some of these results are doubtful; see the notes after them.", "values": {"sites": {"Sc": {"Vzz_1e21_V_per_m2": 1.02, "asymmetry": 0.16, "isotope": "45Sc", "quadrupole_coupling_size_MHz": 5.45, "highest_NQR_line_MHz": 1.16}, "Hf": {"Vzz_1e21_V_per_m2": -9.19, "asymmetry": 0.0, "isotope": "177Hf", "quadrupole_coupling_size_MHz": 749, "highest_NQR_line_MHz": 160}, "As": {"Vzz_1e21_V_per_m2": 3.92, "asymmetry": 0.23, "Vzz_axis": "at right angles to c", "isotope": "75As", "quadrupole_coupling_size_MHz": 29.5, "highest_NQR_line_MHz": 14.9}}}, "structure": {"cell": {"a": 7.218, "c": 3.713}, "sites": [["Sc", "4g", 0.1541, 0.6541, 0], ["Hf", "2b", 0, 0, 0.5], ["As", "4h", 0.3487, 0.8487, 0.5]], "relaxed_in": "r²SCAN", "starting_structure": "a calculated one from the Alexandria database"}, "ground_state": {"method": "r²SCAN", "program": "dft", "energy_above_hull_meV_per_atom": 105, "magnetic_order": "antiferromagnetic"}, "notes_on_the_results": {"notes": ["By Löwdin's projections, As's p orbital along the axis of Vzz holds 1.28 electrons, and the two across it 1.35 each on average. These counts move charge from anions to cations, so they compare only between sites with like neighbours, and to about 0.03 electron. In our tests an imbalance of under 0.2 electron followed the gradient poorly.", "At Sc and Hf, a coarser mesh of k-points may change the gradient by up to a quarter, or by 0.04 × 10²¹ V/m² where it is small.", "The remaining notes are on the crystal's structure and ground state.", "DFT often gives a metal weak moments that the real one lacks, so this one's may not be real."]}, "run_times": {"this_property": ["r²SCAN single point with electric field gradients, 2 runs (10 atoms, spin-polarised): 1.9 min (980 k-points) and 2.5 min (1,920 k-points) on 16 vCPUs (AMD EPYC).", "r²SCAN single point (10 atoms, 448 k-points, spin-polarised): 45 s on 16 vCPUs (AMD EPYC).", "Together these used 83 vCPU-minutes."]}}